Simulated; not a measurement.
{"formula": "Cu2HgGe0.867Sn0.133S4", "space_group": "I-42m", "property": "random alloy", "of": {"alloy": "Cu2HgGe1-xSnxS4", "x": 0.133}, "method": {"name": "r²SCAN on a special quasirandom cell of 120 atoms, at 0 K and without the entropy of mixing; the gap is HSE06's without spin–orbit coupling, self-consistent on one k-point, plus what a dense mesh adds in the end members, and with degenerate band edges averaged", "program": "The DFT code, and icet 4.0 for the arrangement", "known_error": "In our tests on 80 compounds of Cu or Ag, HSE06 missed the measured gap by 0.35 eV on average, and was usually too narrow."}, "notes": ["In our tests two codes' mixing energies differed by up to 1.3 meV per atom, which here would be 0.09 eV in the interaction parameter.", "The cell holds only 2 Sn atoms, so it is a rough stand-in for a random alloy, above all for the bowing.", "The distances are means over each shared site's 4 nearest atoms."], "caution": "Some of these results are doubtful; see the notes after them.", "values": {"band_gap_eV": 1.03, "band_gap_with_spin_orbit_eV": null, "gap_type": "direct", "valence_top_at": "Γ", "conduction_bottom_at": "Γ", "bowing_at_this_x_eV": 0.05, "end_members_gaps_in_this_structure_eV": {"Cu2HgGeS4": 1.09, "Cu2HgSnS4": 0.69}, "mixing_energy_meV_per_atom": 1.4, "interaction_parameter_eV_per_shared_site": 0.097, "formation_energy_eV_per_atom": -0.378, "density_g_per_cm3": 5.53, "volume_Å3_per_atom": 20.08, "volume_above_vegards_law_percent": 0.0, "mean_nearest_neighbour_distances_Å": {"Ge–S": 2.26, "Sn–S": 2.42}}, "structure": {"cell": {"a": 5.517, "c": 10.554}, "sites": [["Cu", "4d", 0, 0.5, 0.25], ["Hg", "2a", 0, 0, 0], [{"Ge": 0.867, "Sn": 0.133}, "2b", 0, 0, 0.5], ["S", "8i", 0.2271, 0.2271, 0.3642]], "relaxed_in": "r²SCAN", "starting_structure": "one between the relaxed Cu2HgGeS4 and Cu2HgSnS4, both begun in the structure of Cu2HgGeS4, which is a measured one from the Crystallography Open Database"}, "ground_state": {"method": "r²SCAN", "program": "dft", "energy_above_hull_meV_per_atom": 5}, "notes_on_the_results": {"notes": ["The gap with spin–orbit coupling has no value, since the coupling may have inverted r²SCAN's bands, whose gap is 0.26 eV without it. Taken as it stands, the coupling's change of −0.02 eV would give 1.01 eV.", "Among measured and predicted phases the hull is of Cu5Ge2S7 (C2), HgS (P3_221), SnGeS3 (P2_1/c), SnS2 (P-3m1) and Hg, and lies 4 meV per atom below the end members in this structure, from which the mixing energy is taken.", "The structure is the supercell's average, in Cu2HgGeS4's symmetry, and the atoms lie up to 0.16 Å from its sites. A learned potential took the relaxation's first steps, and DFT finished it.", "The formation energy is relative to fcc Cu, solid Hg, diamond Ge, grey Sn and orthorhombic S₈."]}, "run_times": {"this_property": ["r²SCAN single point, 6 runs (8 atoms): from 6 s (75 k-points, spin-polarised, light settings) to 15 s (245 k-points) on 4 vCPUs, summing to 62 s.", "r²SCAN relaxation (8 atoms, 147 k-points, 4 steps): 7 s on 4 vCPUs (AMD EPYC 9R45).", "r²SCAN single point with band energies, 3 runs (8 atoms, 147 k-points): from 5 s (bands at 3 k-points) to 17 s (bands at 90 k-points) on 4 vCPUs (AMD EPYC), summing to 31 s.", "r²SCAN+SOC single point with band energies (8 atoms, 75 k-points, bands at 8 k-points): 19 s on 4 vCPUs (AMD EPYC).", "r²SCAN+SOC single point with band energies (8 atoms, 75 k-points, with a search for the band edges over many further k-points): 12 s on 16 vCPUs (AMD EPYC).", "The learned potential PET-MAD, first guess at the structure, which DFT may not use (8 atoms): 13 s on 4 vCPUs (AMD EPYC).", "r²SCAN single point, 7 runs (8 atoms): from 9 s (200 k-points, light settings) to 18 s (120 k-points) on 4 vCPUs (AMD EPYC), summing to 97 s.", "r²SCAN relaxation (8 atoms, 245 k-points, 4 steps): 17 s on 4 vCPUs (AMD EPYC).", "r²SCAN relaxation (120 atoms, 2×2×2 k-mesh, 4 steps): 2.5 min on 16 vCPUs (AMD EPYC).", "r²SCAN single point with band energies, 5 runs (8 atoms): from 7 s (15 k-points, bands at 3 k-points) to 16 s (245 k-points, bands at 115 k-points) on 4 vCPUs (AMD EPYC), summing to 53 s.", "r²SCAN single point with band energies, 2 runs: 18 s (8 atoms, 245 k-points, bands at 394 k-points) and 34 s (120 atoms, 1 k-point, bands at 1 k-point) on 16 vCPUs (AMD EPYC).", "The learned potential PET-MAD, relaxations of the shaken end members, with the choice of their supercell (120 atoms): 44 s on 4 vCPUs (Intel Xeon).", "HSE06 single point with band energies, 4 runs (8 atoms, bands at 3 k-points): from 17 s (15 k-points) to 19 s (5×5×5 k-mesh) on 16 vCPUs (AMD EPYC), summing to 73 s.", "icet and the learned potential PET-MAD, search for a special quasirandom structure, and its relaxation to start DFT from (120 atoms): 38 s on 4 vCPUs (Intel Xeon).", "r²SCAN+SOC single point with band energies, 2 runs (8 atoms, 15 k-points, bands at 3 k-points): 19 to 21 s each on 4 vCPUs (AMD EPYC).", "r²SCAN+SOC single point with band energies (120 atoms, 1 k-point, bands at 1 k-point): 2.4 min on 16 vCPUs (AMD EPYC).", "HSE06 single point with unfolded bands (120 atoms, 1 k-point, bands at 1 k-point): 24 min on 32 vCPUs (AMD EPYC).", "Together these used 15 vCPU-hours.", "Of these, the runs added for a random alloy's supercell (methods run: r²SCAN, a learned potential, HSE06, r²SCAN+SOC) used 15 vCPU-hours.", "A calculation may also rest on runs that weren't added for it.", "Its runs, timed or not, include those on its pure end members."]}}